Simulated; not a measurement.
{"formula": "Cs2U3RuO12", "space_group": "R-3m", "property": "orbital make-up of the electronic states", "method": {"name": "r²SCAN, with Löwdin's projections of the states", "program": "our DFT code", "known_error": "In our tests on 61 crystals, our DFT code and VASP agreed within 0.05 eV on a centre and 1 point on a share nine times in ten, but another choice of orbitals often changes a share by 10 to 60% of itself, and typically moves a centre by 0.1 eV, or by 0.3 for an early metal's d and 0.7 for a metal's p."}, "notes": ["Our DFT code projects the states on free atoms' orbitals, made orthogonal by Löwdin's method, and our own script averages over energy, so counts and shares are approximate.", "A shell's centre is the mean energy of the middle 80% of its filled states, over all its element's atoms, and its marks are the means around their 10% and 90% points. Its count includes its share of the bonds, so a formally empty shell has one too.", "What a shell has below the lowest energy that is counted, as in the 2s bands of N, O and F, is left out, so its count can be short.", "Energies are from the valence-band top, and states are counted down to −12 eV, or −17 for Cs 5p. A shell may have gaps between its marks, so its centre is a mean and needn't be a level. Weight in a distant band can pull a mark far out, and the centre too.", "In reality the 5f states of U are much changed by spin–orbit coupling and by correlation, which are left out, so their figures are only a rough guide.", "The shares of the highest filled and the lowest empty state are means over any states that are degenerate with them. Those within 0.3 eV can differ, since a flatter band nearby can outweigh that state.", "The rest of the states lies in shells that aren't named, such as most elements' outer s, or in no orbital, as between the atoms. Most metals' empty p shells aren't projected on, so their neighbours' counts and shares take in part of that weight.", "The empty d shell of Cs isn't projected on, so the other atoms' shares take in part of that weight.", "The d shell of U is wide enough to take in part of the neighbours' states, so its weight in the filled states can be too high.", "These states are calculated without spin–orbit coupling, which would split Cs 5p.", "The remaining notes are on the crystal's structure and ground state.", "The magnetic orders were compared without spin–orbit coupling, which is strong on Ru, and can change which is lowest.", "r²SCAN can choose the wrong magnetic order, or give one to a crystal that really has none."], "caution": "The crystal's structure or ground state is in some doubt; see the notes after the results.", "values": {"filled_shells": {"Cs 5p": {"electrons_per_atom": 5.9, "centre_eV": -8.11, "lower_mark_eV": -8.2, "upper_mark_eV": -7.9}, "U 6d": {"electrons_per_atom": 1.7, "centre_eV": -4.62, "lower_mark_eV": -6.2, "upper_mark_eV": -3.0}, "U 5f": {"electrons_per_atom": 2.5, "centre_eV": -3.3, "lower_mark_eV": -4.7, "upper_mark_eV": -1.6}, "Ru 4d": {"electrons_per_atom": 5.7, "centre_eV": -3.7, "lower_mark_eV": -6.4, "upper_mark_eV": -0.4}, "O 2p": {"electrons_per_atom": 4.6, "centre_eV": -3.6, "lower_mark_eV": -5.6, "upper_mark_eV": -1.9}}, "shares_within_0.3_eV_of_the_valence_band_top_percent": {"Ru 4d": 61, "O 2p": 20, "U 5f": 14, "U 6d": 3, "the rest": 2}, "shares_within_0.3_eV_of_the_conduction_band_bottom_percent": {"U 5f": 66, "Ru 4d": 24, "O 2p": 7, "U 6d": 1, "the rest": 1}, "shares_of_the_highest_filled_state_percent": {"Ru 4d": 60, "O 2p": 26, "U 5f": 10, "U 6d": 2, "the rest": 2}, "shares_of_the_lowest_empty_state_percent": {"Ru 4d": 47, "U 5f": 40, "O 2p": 9, "U 6d": 2, "the rest": 1}}, "structure": {"cell": {"a": 7.885, "c": 18.05}, "sites": [["Cs", "6c", 0, 0, 0.3717], ["U", "9d", 0.5, 0, 0.5], ["Ru", "3a", 0, 0, 0], ["O", "18h", 0.1191, 0.8809, 0.9385], ["O", "18h", 0.1272, 0.8728, 0.1944]], "relaxed_in": "r²SCAN", "starting_structure": "a calculated one from the Alexandria database"}, "ground_state": {"method": "r²SCAN", "program": "our DFT code", "energy_above_hull_meV_per_atom": 16, "magnetic_order": "antiferromagnetic"}, "notes_on_the_results": {"notes": ["The highest energy at which Cs 5p holds most of the states is −7.98 eV, and the next band begins 0.90 eV above that.", "The remaining notes are on the crystal's structure and ground state.", "In its magnetic order, a distortion strains the crystal by up to 0.3% and shifts atoms by up to 0.08 Å, which is averaged out in the structure that is given.", "The ground state's band edges weren't searched for again with spin–orbit coupling, so its gap with that may be too wide.", "Without a U, the gap in r²SCAN of a compound with moments on an open d shell can be several times too narrow."]}, "run_times": {"this_property": ["Our DFT code, r²SCAN single point with density of states (36 atoms, 48 k-points, 280-point k-mesh for the density of states, spin-polarised): 4.3 min on 16 vCPUs (Intel Xeon)."]}}